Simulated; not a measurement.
{"formula": "TiVGe", "space_group": "P4/nmm", "property": "relaxed structure and formation energy", "method": {"name": "r²SCAN", "program": "dft", "known_error": "On magnetic metals in our tests, it missed measured formation enthalpies by 0.08 eV per atom and volumes by 2% on average. Its competing phases and elements may have used any of our builds. Put on one zero, their energies agreed within 0.13 meV per atom in nine of ten, but about one magnetic run in fifty ended in another state."}, "notes": ["A learned potential took the relaxation's first steps, and DFT finished it. No distortion of lower symmetry was looked for, except any that an order of spins or orbitals brings, so the crystal may be unstable against one.", "The hull is built from a list of measured and predicted phases of these elements, in the same method. Most of those were relaxed by a learned potential and then loosely by DFT, which in a few left the potential's cell as it was.", "In our tests the cohesive energies of 22 transition metals missed by 0.4 eV per atom on average, and a compound carries its elements' errors in proportion.", "The states at the Fermi level are averaged over about 0.1 eV.", "The formation energy is relative to ω-Ti (lower in r²SCAN than its usual form), bcc V and diamond Ge."], "caution": "Some of these results are doubtful; see the notes after them.", "values": {"formation_energy_eV_per_atom": -0.634, "energy_above_hull_meV_per_atom": 0, "cohesive_energy_eV_per_atom": 5.05, "band_gap_eV": 0.0, "states_at_fermi_level_per_eV_per_atom": 0.55, "unenhanced_sommerfeld_coefficient_mJ_per_K2_per_mol_of_atoms": 1.29, "density_g_per_cm3": 6.32, "volume_Å3_per_atom": 15.01, "magnetic_order": "antiferromagnetic", "kind_of_order_is_decided_in_this_method": false, "net_moment_μB_per_formula_unit": 0.0, "dimensions_of_bonding": 3, "is_polar": false, "nearest_neighbours_Å": {"V–V": 2.53, "V–Ge": 2.58, "Ti–Ge": 2.62}, "neighbours": {"Ti": "5 Ge (4 at 2.62 and 1 at 2.63 Å), 4 V at 3.12 Å and 4 Ti at 3.19 Å", "V": "4 V at 2.53 Å, 4 Ge at 2.58 Å and 4 Ti at 3.12 Å", "Ge": "4 V at 2.58 Å and 5 Ti (4 at 2.62 and 1 at 2.63 Å)"}, "shortest_distances_of_other_pairs_Å": {"Ge–Ge": 3.57}, "lowest_mixture_of_other_formulas": [{"formula": "Ti3V2Ge3", "space_group": "P6_3/mcm", "share_of_atoms": 0.75, "formation_energy_eV_per_atom": -0.681, "structure_is_from": "Alexandria"}, {"formula": "V7Ge", "space_group": "Pm-3", "share_of_atoms": 0.167, "formation_energy_eV_per_atom": -0.205, "structure_is_by_analogy": true}, {"formula": "Ti5Ge3", "space_group": "P6_3/mcm", "share_of_atoms": 0.083, "formation_energy_eV_per_atom": -0.75, "structure_is_from": "the Materials Project"}], "energy_above_that_mixture_meV_per_atom": -26}, "structure": {"origin_choice": 2, "cell": {"a": 3.575, "c": 7.046}, "sites": [["Ti", "2c", 0.25, 0.25, 0.3621], ["V", "2a", 0.75, 0.25, 0], ["Ge", "2c", 0.25, 0.25, 0.7352]], "relaxed_in": "r²SCAN", "before_relaxation": {"source": "a calculated one from the Alexandria database", "space_group": "P4/nmm", "origin_choice": 2, "cell": {"a": 3.585, "c": 7.068}, "sites": [["Ti", "2c", 0.25, 0.25, 0.3617], ["V", "2a", 0.75, 0.25, 0], ["Ge", "2c", 0.25, 0.25, 0.7349]]}}, "notes_on_the_results": {"notes": ["In a separate calculation of its elastic constants at 0 K, a strain lowered the structure's energy, so it came out mechanically unstable. These values are for it undistorted.", "Another structure of this formula, one built by analogy with a form of ZrVGe, in space group I4/mmm, lies 1 meV per atom below the crystal, which counts as a tie, and has nearly the same volume.", "The relaxed crystal is itself among the listed phases, one built by analogy with a form of HfVGe.", "The magnetic order is undecided, since the lowest states are too close to rank with confidence. Only some starts reach its moments, and DFT often gives such a metal moments that the real one lacks, so this one's may not be real."]}, "run_times": {"relaxation_and_ground_state": ["The learned potential PET-OMat, first guess at the structure, which DFT may not use (6 atoms): 7 s on 4 vCPUs (AMD EPYC).", "r²SCAN single point, 15 runs: from 5 s (6 atoms, 384 k-points, light settings) to 34 s (12 atoms, 192 k-points, spin-polarised, light settings) on 4 vCPUs (Intel Xeon), summing to 3.3 min.", "r²SCAN single point, 3 runs (12 atoms, spin-polarised): from 7 s (192 k-points, light settings) to 18 s (250 k-points, light settings) on 16 vCPUs, summing to 40 s.", "r²SCAN relaxation, 5 runs (spin-polarised, 5 steps): from 5 s (6 atoms, 432 k-points) to 17 s (12 atoms, 256 k-points) on 16 vCPUs, summing to 44 s.", "r²SCAN single point with band energies (12 atoms, 484 k-points, bands at 141 k-points, spin-polarised): 17 s on 16 vCPUs (AMD EPYC).", "Together these used 41 vCPU-minutes."]}}